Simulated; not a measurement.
{"formula": "Pt2B", "space_group": "P6_3/mmc", "property": "relaxed structure and ground state", "method": {"name": "RPBE", "program": "dft", "in_general": "The crystal is relaxed with density functional theory in a plane-wave PAW code, using RPBE, a GGA functional, with spin. DFT starts from a learned potential's guess (PET-MAD or PET-OMat) where that lies near the starting structure, and from the starting structure too where the guess goes far. A few collinear magnetic orders are tried wherever a moment survives, and the relaxation keeps the starting symmetry unless such an order lowers it. All this is at 0 K, for perfectly ordered crystals, without zero-point energy, spin–orbit coupling, a Hubbard U or long-range dispersion forces."}, "structure": {"cell": {"a": 2.959, "c": 10.467}, "sites": [["Pt", "4f", "1/3", "2/3", 0.6167], ["B", "2c", "1/3", "2/3", 0.25]], "relaxed_in": "RPBE", "starting_structure": "a calculated one from the Materials Project", "before_relaxation": {"space_group": "P6_3/mmc", "cell": {"a": 2.928, "c": 10.357}, "sites": [["Pt", "4f", "1/3", "2/3", 0.6162], ["B", "2c", "1/3", "2/3", 0.25]]}}, "values": {"volume_Å3_per_atom": 13.23, "density_g_per_cm3": 16.77, "formation_energy_eV_per_atom": -0.188, "band_gap_eV": 0.0, "magnetic_order": "none"}, "notes_on_the_results": {"notes": ["Relaxed Pt₂B: space group P6_3/mmc, 6 atoms in the primitive cell, 13.23 Å³ per atom, 16.77 g/cm³", "Neighbours: Pt has 3 B at 2.21 Å and 10 Pt (1 at 2.79, 6 at 2.96 and 3 at 2.98 Å). B has 6 Pt at 2.21 Å [BPt₆ trigonal prism].", "Formation energy: −0.188 eV per atom, from fcc Pt (space group Fm-3m) and α-rhombohedral B (space group R-3m).", "Magnetism: no moments. No lower state came from starting with parallel spins.", "Band gap (RPBE): none, so it is a metal. The density of states at the Fermi level, averaged over about 0.1 eV, is 0.65 per eV per atom."], "on_the_method": {"caveats": ["This is the hexagonal structure that was first published. A later study finds Pt₂B to be monoclinic."]}}, "run_times": {"this_calculation": ["RPBE single point, 5 runs (6 atoms): from 4 s (576 k-points, light settings) to 7 s (576 k-points, spin-polarised, light settings) on 4 vCPUs, summing to 27 s.", "RPBE relaxation, 2 runs (6 atoms): 8 s (676 k-points, 7 steps) and 10 s (1,445 k-points, 4 steps) on 4 vCPUs.", "RPBE single point with band energies (6 atoms, 676 k-points, bands at 226 k-points): 9 s on 4 vCPUs (AMD EPYC).", "Together these used 3.6 vCPU-minutes."]}}